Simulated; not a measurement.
{"formula": "Y3Co4Ga4", "space_group": "I-43m", "property": "orbital make-up of the electronic states", "method": {"name": "r²SCAN, with Löwdin's projections of the states", "program": "our DFT code", "known_error": "In our tests on 61 crystals, our DFT code and VASP agreed within 0.05 eV on a centre and 1 point on a share nine times in ten, but another choice of orbitals often changes a share by 10 to 60% of itself, and typically moves a centre by 0.1 eV, or by 0.3 for an early metal's d and 0.7 for a metal's p."}, "notes": ["Our DFT code projects the states on free atoms' orbitals, made orthogonal by Löwdin's method, and our own script averages over energy, so counts and shares are approximate.", "A shell's centre is the mean energy of the middle 80% of its filled states, over all its element's atoms, and its marks are the means around their 10% and 90% points. Its count includes its share of the bonds, so a formally empty shell has one too.", "Energies are from the Fermi level, and states are counted down to −12 eV, or −17 for Y 4d, Ga 4s and Ga 4p. A shell may have gaps between its marks, so its centre is a mean and needn't be a level. Weight in a distant band can pull a mark far out, and the centre too.", "Densities of states are of both spins, and are converged to about 5%, except beside narrow peaks and in dips. Those at the Fermi level are averaged over about 0.1 eV, so beside a steep edge they take in its tail.", "The rest of the states lies in shells that aren't named, such as most elements' outer s, or in no orbital, as between the atoms. Most metals' empty p shells aren't projected on, so their neighbours' counts and shares take in part of that weight.", "The d shell of Y is wide enough to take in part of the neighbours' states, so its weight in the filled states and at the Fermi level can be too high.", "The remaining notes are on the crystal's structure and ground state.", "r²SCAN puts the magnetic metals Cr, Fe and Co too low in energy beside many of their compounds, so one that has been made can seem unstable, most of all where that element is among its competing phases.", "r²SCAN can give a metal moments that are too large, or that the real one lacks, and can choose the wrong order."], "caution": "The crystal's structure or ground state is in some doubt; see the notes after the results.", "structure": {"cell": {"a": 7.276}, "sites": [["Y", "6b", 0, 0.5, 0.5], ["Co", "8c", 0.1203, 0.1203, 0.1203], ["Ga", "8c", 0.3021, 0.3021, 0.3021]], "relaxed_in": "r²SCAN", "starting_structure": "a calculated one from the Alexandria database"}, "values": {"filled_shells": {"Y 4d": {"electrons_per_atom": 2.1, "centre_eV": -2.31, "lower_mark_eV": -6.5, "upper_mark_eV": -0.3}, "Co 3d": {"electrons_per_atom": 7.9, "centre_eV": -1.93, "lower_mark_eV": -3.6, "upper_mark_eV": -0.6}, "Ga 4s": {"electrons_per_atom": 1.2, "centre_eV": -6.74, "lower_mark_eV": -8.3, "upper_mark_eV": -3.1}, "Ga 4p": {"electrons_per_atom": 2.4, "centre_eV": -2.56, "lower_mark_eV": -5.1, "upper_mark_eV": -0.7}}, "states_at_the_fermi_level_per_eV_per_atom": 0.66, "mean_states_per_eV_per_atom_in_ranges_from_the_fermi_level": {"−1.5 to 0 eV": 1.08, "−0.3 to 0 eV": 0.8, "0 to 0.3 eV": 0.53, "0 to 1.5 eV": 0.55}, "shares_at_the_fermi_level_percent": {"Co 3d": 47, "Y 4d": 28, "Ga 4p": 17, "Ga 4s": 2, "the rest": 5}, "states_at_the_fermi_level_per_eV_per_atom_of_its_element": {"Y 4d": 0.69, "Co 3d": 0.87, "Ga 4s": 0.029, "Ga 4p": 0.31}}, "ground_state": {"method": "r²SCAN", "program": "our DFT code", "energy_above_hull_meV_per_atom": 78, "magnetic_order": "antiferromagnetic"}, "notes_on_the_results": {"notes": ["Within 1.5 eV of the Fermi level the density of states, per eV and atom and averaged over about 0.1 eV, is highest (1.42) at −1.40 eV. Within 1.5 eV of the Fermi level it is lowest (0.38) at +0.50 eV.", "The remaining notes are on the crystal's structure and ground state.", "In its magnetic order, a distortion strains the crystal by up to 1.1% and shifts atoms by up to 0.04 Å, which is averaged out in the structure that is given."]}, "run_times": {"this_property": ["Our DFT code, r²SCAN single point with density of states (22 atoms, 144 k-points, 847-point k-mesh for the density of states, spin-polarised): 3.8 min on 16 vCPUs (AMD EPYC)."]}}